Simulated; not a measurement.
{"formula": "Bi2FeF8", "space_group": "C2/m", "property": "magnetic ordering temperature, exchange couplings and magnons", "method": {"name": "r²SCAN+U+rVV10 (U = 2.5 eV on Fe) fit to collinear orders' energies, with a classical Monte Carlo", "program": "The DFT code and UppASD 6.0.2", "known_error": "On oxides and fluorides with a U it was mostly too low, and came within a quarter of the measured ordering temperature for 7 of 9 in our first test but only 1 of 11 in a second, where it gave 0.1 to 2 times the measured one, and it was far too high for a ferromagnetic iodide."}, "notes": ["The couplings are from the energies of collinear orders, with the relaxed crystal held. 10 runs were made, in cells of up to 22 atoms. The k-meshes have 36 to 48 points.", "They are fitted to E = −Σ J e·e over pairs of unit vectors, so a positive J favours parallel spins. There are 5 couplings, out to 7.1 Å, which take in those of longer bonds. They have as many terms as there are energies, so nothing tests the fit.", "The Curie–Weiss temperature is much rougher than an ordering temperature, and can have the wrong sign where couplings compete.", "A coupling's neighbours are the number of such pairs that an atom of its first site has, on average.", "With the same couplings, quantum spins S would have mean-field and Curie–Weiss temperatures (S + 1)/S times as large as these classical ones.", "With a U the couplings and magnons may still be too strong. Classical spins order too low, which can hide that in the temperature.", "The values leave out spin–orbit coupling.", "The remaining notes are on the crystal's structure and ground state.", "In our tests on five chlorides and bromides, the gap in r²SCAN with a U was up to 1.5 eV too narrow. We have tested no fluoride, whose gap may be several eV too narrow.", "With spin–orbit coupling a gap in r²SCAN+U+rVV10 is usually too narrow, so it needn't be nearer the real one than the gap without.", "r²SCAN+U+rVV10 can choose the wrong magnetic order, or give one to a crystal that really has none."], "caution": "Some of these results are doubtful; see the notes after them.", "values": {"neel_temperature_K": null, "mean_field_temperature_K": 5.0, "curie_weiss_temperature_K": -5.2, "model_keeps_the_order": true, "magnon_bandwidth_meV": 0.67, "fastest_magnon_speed_km_per_s": 0.36, "mean_spins_with_what_they_induce_μB": {"Fe": 4.0}, "chief_couplings": [{"pair": "Fe–Fe", "distance_Å": 3.99, "neighbours": 2, "spins": "opposed", "J_meV": -0.56}, {"pair": "Fe–Fe", "distance_Å": 5.22, "neighbours": 2, "spins": "opposed", "J_meV": -0.09}, {"pair": "Fe–Fe", "distance_Å": 6.57, "neighbours": 4, "spins": "parallel", "J_meV": 0.0}, {"pair": "Fe–Fe", "distance_Å": 7.04, "neighbours": 4, "spins": "half opposed", "J_meV": -0.02}, {"pair": "Fe–Fe", "distance_Å": 7.11, "neighbours": 4, "spins": "half opposed", "J_meV": 0.01}]}, "structure": {"cell": {"a": 13.512, "b": 3.991, "c": 5.222, "beta": 111.87}, "sites": [["Bi", "4i", 0.3396, 0, 0.3418], ["Fe", "2a", 0, 0, 0], ["F", "4i", 0.0932, 0, 0.4172], ["F", "4i", 0.1501, 0, 0.947], ["F", "4i", 0.2883, 0, 0.7027], ["F", "4i", 0.4911, 0, 0.2335]], "relaxed_in": "r²SCAN+U+rVV10 (U = 2.5 eV on Fe)", "starting_structure": "a calculated one from the Alexandria database"}, "ground_state": {"method": "r²SCAN+U+rVV10", "program": "dft", "energy_above_hull_meV_per_atom": 50, "magnetic_order": "antiferromagnetic"}, "notes_on_the_results": {"notes": ["All of one atom's couplings add up to: Fe +1.28 meV. In such a sum each counts as positive where it favours this order. In the model, parallel spins lie 1.3 meV per spin above this order, with the structure held.", "In the model this order is stable against every small turn, so no spiral, canting or other order lies lower.", "In a classical Monte Carlo (UppASD) it orders at 1.3 K, against 5.0 K in mean field. In one direction the order has next to no stiffness, so the Monte Carlo's figure depends much on the shape of the sample that was simulated, and isn't given as a value.", "The magnons are from linear spin-wave theory without anisotropy. The long waves' speed in the slowest direction couldn't be settled.", "The remaining notes are on the crystal's structure and ground state.", "The crystal's relaxation moved far from the starting structure.", "The crystal's strongest bonds, judged by their lengths, formed layers before its relaxation, and now form a three-dimensional network.", "Another structure of this formula, one built by analogy with a form of FeSb₂F₈, in space group C2/m too but with its atoms arranged differently, lies 12 meV per atom below the crystal.", "Against the structure on which the magnetic orders were first compared, the lowest one's relaxation strains the crystal by up to 2.6% and shifts atoms by up to 0.08 Å."]}, "run_times": {"this_property": ["r²SCAN+U+rVV10 single point, 10 runs (22 atoms, spin-polarised): from 8 s (36 k-points) to 23 s (48 k-points) on 16 vCPUs (Intel Xeon), summing to 2.9 min.", "UppASD, classical Heisenberg Monte Carlo temperature scan with the model's ground state and spin waves (2 spins and 16 couplings per cell, supercells of some thousands of spins): 47 s on 16 vCPUs (AMD EPYC).", "Together these used 58 vCPU-minutes."]}}